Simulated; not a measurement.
{"formula": "ZnAlPS", "space_group": "R3m", "property": "electronic permittivity and Born charges", "method": {"name": "HSE06 perturbation theory, with the ions held, on the structure from r²SCAN", "program": "dft", "known_error": "In our tests of HSE06 on 19 crystals without moments, the electronic permittivity was typically 2% from the measured one, and at worst 35% too low."}, "notes": ["The indices and the reflectance, at normal incidence, hold well below the gap and above the vibrations, and the polarisability is by Clausius and Mossotti's relation. A single permittivity is a mean over directions, and the single index and the reflectance follow from the mean electronic permittivity. The principal indices are listed lowest first, and the birefringence is their spread.", "Tensors have x along a and y in the plane of a and b, and a Born tensor is that of the atom at its site's listed position, with a row for each direction of the field.", "The structure's stability wasn't tested in HSE06.", "The remaining notes are on the crystal's structure and ground state.", "The gap in r²SCAN is typically 20 to 30% too narrow, by our tests."], "structure": {"cell": {"a": 3.847, "c": 18.768}, "sites": [["Zn", "3a", 0, 0, 0], ["Al", "3a", 0, 0, 0.4977], ["P", "3a", 0, 0, 0.1243], ["S", "3a", 0, 0, 0.6207]], "relaxed_in": "r²SCAN", "starting_structure": "a calculated one, made by putting other elements into a structure from the Materials Project or the Crystallography Open Database and relaxing it with the learned potential PET-OMat"}, "values": {"electronic_permittivity": 6.13, "refractive_index": 2.48, "principal_refractive_indices": [2.472, 2.477, 2.477], "birefringence": 0.004, "reflectance_below_the_gap": 0.18, "electronic_polarisability_Å3_per_formula_unit": 12.1, "electronic_permittivity_tensor": [[6.13, 0, 0], [0, 6.13, 0], [0, 0, 6.11]], "born_charges_e": [{"site": "Zn", "mean": 1.97, "tensor": [[1.95, 0, 0], [0, 1.95, 0], [0, 0, 2.01]]}, {"site": "Al", "mean": 2.34, "tensor": [[2.33, 0, 0], [0, 2.33, 0], [0, 0, 2.36]]}, {"site": "P", "mean": -2.09, "tensor": [[-2.26, 0, 0], [0, -2.26, 0], [0, 0, -1.77]]}, {"site": "S", "mean": -2.22, "tensor": [[-2.03, 0, 0], [0, -2.03, 0], [0, 0, -2.6]]}]}, "ground_state": {"method": "r²SCAN", "program": "dft", "energy_above_hull_meV_per_atom": 0, "magnetic_order": "none"}, "run_times": {"this_property": ["HSE06 single point (4 atoms, 64 k-points): 12 s on 16 vCPUs (AMD EPYC).", "HSE06 DFPT permittivity and Born charges with their ground state (4 atoms, 64 k-points): 59 s on 16 vCPUs (AMD EPYC).", "HSE06 DFPT permittivity and Born charges with their ground state (4 atoms, 256 k-points, 256-point k-mesh for the field's response in a reduced basis, 3×3×3 k-mesh for the exact exchange in that response): 2.3 min on 32 vCPUs (AMD EPYC).", "Together these used 94 vCPU-minutes."]}}